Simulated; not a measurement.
{"formula": "Lu2MoO6", "space_group": "I4_1/acd", "property": "band gap", "method": {"name": "HSE06, without phonons or spin–orbit coupling, but for the values that name the coupling", "program": "dft", "known_error": "In our tests on 25 oxides of early transition metals to which it gave 2 to 4 eV, HSE06 missed the measured gap, mostly an edge of absorption, by 0.4 eV on average, and was usually too wide."}, "notes": ["HSE06's band edges were sought on its k-mesh, at points where the ground state's bands lie at or near their edges, and where its own levels pointed to a narrower gap. So a place that symmetry doesn't fix is usually taken from those bands, and is only rough.", "Coordinates of k are in the reciprocal axes of the conventional cell."], "structure": {"origin_choice": 2, "cell": {"a": 5.372, "c": 30.573}, "sites": [["Lu", "16d", 0, 0.25, 0.0361], ["Mo", "8a", 0, 0.25, 0.375], ["O", "16e", 0.2412, 0, 0.25], ["O", "32g", 0.1736, 0.0654, 0.8371]], "relaxed_in": "r²SCAN", "starting_structure": "a guess, made by putting other elements into another crystal's structure, and relaxing or resizing it with learned potentials"}, "values": {"band_gap_eV": 3.47, "gap_type": "indirect", "valence_top_at": "zone-boundary point k = (0.5, 0, 0.5)", "conduction_bottom_at": "zone-boundary point k = (0, 0, 1)", "least_direct_gap_eV": 3.58, "least_direct_gap_at": "near k = (0, 0, 0.67)", "band_gap_with_spin_orbit_eV": 3.41}, "ground_state": {"method": "r²SCAN", "program": "dft", "energy_above_hull_meV_per_atom": 23, "band_gap_eV": 2.42, "magnetic_order": "none"}, "notes_on_the_results": {"notes": ["The gap with spin–orbit coupling is HSE06's, less the 0.06 eV that the coupling takes from the gap in r²SCAN on this structure.", "The remaining notes are on the crystal's structure and ground state.", "The crystal lies 23 meV per atom above another structure of this formula, one from the Materials Project in space group C2/c."]}, "run_times": {"this_property": ["HSE06 single point with band energies (36 atoms, 25 k-points, bands at 6 k-points): 66 s on 16 vCPUs (AMD EPYC).", "r²SCAN+SOC single point with band energies (36 atoms, 25 k-points, with a search for the band edges over many further k-points): 32 s on 16 vCPUs (AMD EPYC).", "Together these used 26 vCPU-minutes.", "Of these, the runs added for a study of the band edges with spin–orbit coupling (methods run: r²SCAN+SOC) used 8.5 vCPU-minutes.", "A calculation may also rest on runs that weren't added for it."]}}